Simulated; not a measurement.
{"formula": "HfPd4Al5", "space_group": "P4/mmm", "property": "orbital make-up of the electronic states", "method": {"name": "r²SCAN, with Löwdin's projections of the states", "program": "our DFT code", "known_error": "In our tests on 61 crystals, our DFT code and VASP agreed within 0.05 eV on a centre and 1 point on a share nine times in ten, but another choice of orbitals often changes a share by 10 to 60% of itself, and typically moves a centre by 0.1 eV, or by 0.3 for an early metal's d and 0.7 for a metal's p."}, "notes": ["Our DFT code projects the states on free atoms' orbitals, made orthogonal by Löwdin's method, and our own script averages over energy, so counts and shares are approximate.", "A shell's centre is the mean energy of the middle 80% of its filled states, over all its element's atoms, and its marks are the means around their 10% and 90% points. Its count includes its share of the bonds, so a formally empty shell has one too.", "Energies are from the Fermi level, and states are counted down to −12 eV, or −17 for Hf 5d and Al 3p. A shell may have gaps between its marks, so its centre is a mean and needn't be a level. Weight in a distant band can pull a mark far out, and the centre too.", "Densities of states are of both spins, and are converged to about 5%, except beside narrow peaks and in dips. Those at the Fermi level are averaged over about 0.1 eV, so beside a steep edge they take in its tail.", "The rest of the states lies in shells that aren't named, such as most elements' outer s, or in no orbital, as between the atoms. Most metals' empty p shells aren't projected on, so their neighbours' counts and shares take in part of that weight.", "These states are calculated without spin–orbit coupling, which would split Hf 5d."], "values": {"filled_shells": {"Hf 5d": {"electrons_per_atom": 3.2, "centre_eV": -1.9, "lower_mark_eV": -5.1, "upper_mark_eV": -0.3}, "Pd 4d": {"electrons_per_atom": 9.4, "centre_eV": -4.11, "lower_mark_eV": -6.0, "upper_mark_eV": -2.3}, "Al 3p": {"electrons_per_atom": 2.2, "centre_eV": -4.02, "lower_mark_eV": -7.8, "upper_mark_eV": -0.7}}, "states_at_the_fermi_level_per_eV_per_atom": 0.35, "mean_states_per_eV_per_atom_in_ranges_from_the_fermi_level": {"−1.5 to 0 eV": 0.44, "−0.3 to 0 eV": 0.39, "0 to 0.3 eV": 0.3, "0 to 1.5 eV": 0.24}, "shares_at_the_fermi_level_percent": {"Al 3p": 40, "Hf 5d": 24, "Pd 4d": 23, "the rest": 14}, "states_at_the_fermi_level_per_eV_per_atom_of_its_element": {"Hf 5d": 0.83, "Pd 4d": 0.2, "Al 3p": 0.28}}, "structure": {"cell": {"a": 3.038, "c": 16.316}, "sites": [["Hf", "1a", 0, 0, 0], ["Pd", "2g", 0, 0, 0.2174], ["Pd", "2g", 0, 0, 0.4055], ["Al", "1d", 0.5, 0.5, 0.5], ["Al", "2h", 0.5, 0.5, 0.1237], ["Al", "2h", 0.5, 0.5, 0.3116]], "relaxed_in": "r²SCAN", "starting_structure": "a calculated one from the Alexandria database"}, "ground_state": {"method": "r²SCAN", "program": "our DFT code", "energy_above_hull_meV_per_atom": 46, "magnetic_order": "none"}, "notes_on_the_results": {"notes": ["Within 1.5 eV of the Fermi level the density of states, per eV and atom and averaged over about 0.1 eV, is highest (0.59) at −1.00 eV. Within 1.5 eV of the Fermi level it is lowest (0.18) at +1.35 eV."]}, "run_times": {"this_property": ["Our DFT code, r²SCAN single point with density of states (10 atoms, 432 k-points, 1,936-point k-mesh for the density of states): 15 s on 16 vCPUs (AMD EPYC)."]}}